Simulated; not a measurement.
{"formula": "YCu3Se3", "space_group": "R-3", "property": "effective masses", "method": {"name": "r²SCAN without spin–orbit coupling or phonons, as the bare bands' conductivity masses, averaged over each edge's carriers at 300 K", "program": "The DFT code and BoltzTraP2 26.3.1", "known_error": "In our tests against HSE06 with spin–orbit coupling, r²SCAN's mean masses were 8% off for the electrons of 12 semiconductors and 13% off for the holes of nine, which were mostly too light."}, "notes": ["A carrier's mass is the harmonic mean over directions.", "The distance to the next band is the least at one k-point, among the states within 0.1 eV of the edge.", "Spin–orbit coupling splits a degenerate valence top, and can make the holes' density-of-states mass lighter.", "Coordinates of k are in the reciprocal axes of the conventional cell.", "The remaining notes are on the crystal's structure and ground state.", "r²SCAN puts Cu's and Ag's filled d levels too high, so such a compound's gap is typically 0.6 to 1.1 eV too narrow, and can close."], "values": {"electron_mass_mₑ": 0.86, "electron_masses_by_direction_mₑ": {"in the ab plane": 0.84, "along c": 0.92}, "electron_density_of_states_mass_mₑ": 2.3, "effective_density_of_conduction_states_at_300_K_per_cm3": 8.6e+19, "conduction_bottom_at": "zone-boundary point k = (0.5, 0, 0.5)", "distance_to_the_next_conduction_band_eV": 0.18, "hole_mass_mₑ": 0.57, "hole_masses_by_direction_mₑ": {"in the ab plane": 0.47, "along c": 1.0}, "hole_density_of_states_mass_mₑ": 1.1, "effective_density_of_valence_states_at_300_K_per_cm3": 2.7e+19, "valence_top_at": "Γ", "distance_to_the_next_valence_band_eV": 0.0}, "structure": {"cell": {"a": 6.95, "c": 19.821}, "sites": [["Y", "6c", 0, 0, 0.1663], ["Cu", "18f", 0.004, 0.3537, 0.6257], ["Se", "18f", 0.0018, 0.3246, 0.4175]], "relaxed_in": "r²SCAN", "starting_structure": "a calculated one from the Materials Project"}, "ground_state": {"method": "r²SCAN", "program": "dft", "energy_above_hull_meV_per_atom": 17, "magnetic_order": "none"}, "notes_on_the_results": {"notes": ["Two bands meet at the valence top."]}, "run_times": {"this_property": ["r²SCAN single point with band energies (14 atoms, 50 k-points, bands at 40 k-points): 25 s on 4 vCPUs (AMD EPYC).", "r²SCAN single point with band energies, 5 runs (14 atoms, 50 k-points): from 24 s (bands at 228 k-points) to 40 s (bands at 320 k-points) on 16 vCPUs (AMD EPYC), summing to 2.6 min.", "BoltzTraP2, band interpolation and Boltzmann transport (14 atoms, 6 bands, 759 irreducible k-points): 33 s on 4 vCPUs (AMD EPYC).", "Together these used 46 vCPU-minutes."]}}